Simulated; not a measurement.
{"formula": "ZrIr3B4", "space_group": "P6_3/m", "property": "vacancy", "of": {"defect": "B vacancy", "site": ["B", "2b", 0, 0, 0], "charge": 0}, "method": {"name": "r²SCAN supercell, relaxed in a fixed cell", "program": "dft", "known_error": "In 25 pure metals the vacancy's energy was 0.3 eV from the measured one on average and up to 1.1 eV off; no alloy or metallic compound was checked, and of magnetic compounds only two oxides, whose O vacancies were 0.3 and 0.9 eV too high."}, "notes": ["It is in a supercell of 96 atoms that repeats every 10.4 Å.", "An element's sites are numbered in the order in which the structure lists them.", "The values leave out spin–orbit coupling."], "structure": {"cell": {"a": 7.585, "c": 3.527}, "sites": [["Zr", "2c", "1/3", "2/3", 0.25], ["Ir", "6h", 0.3309, 0.074, 0.25], ["B", "2b", 0, 0, 0], ["B", "6h", 0.4474, 0.3967, 0.25]], "relaxed_in": "r²SCAN", "starting_structure": "a calculated one from the Materials Project"}, "values": {"formation_energy_with_its_atom_put_in_its_element_eV": -0.25, "the_same_with_no_atom_moved_eV": -0.05, "element_as": "α-rhombohedral B (space group R-3m)", "change_of_net_moment_muB": 0.0}, "ground_state": {"method": "r²SCAN", "program": "dft", "energy_above_hull_meV_per_atom": 4, "magnetic_order": "none"}, "notes_on_the_results": {"notes": ["Of the sites that DFT relaxed, the cheapest is B1. Since its energy is below zero, the perfect crystal would give up some B to the element.", "Relaxing moves the nearest atoms: 2 B by 0.11 Å outwards.", "A learned potential (PET-OMat) gave DFT its first guesses, and found no other low minimum by pushing the atoms around this vacancy. Also relaxed: B2, 0.24 eV higher (its largest move is Zr's 0.16 Å). That comparison is only on the relaxation's coarser k-points."]}, "run_times": {"this_property": ["The learned potential PET-OMat, relaxations of a supercell with a vacancy (95 atoms, 2 defect positions): 64 s on 16 vCPUs (AMD EPYC).", "r²SCAN relaxation in a fixed cell, 3 runs (3×3×3 k-mesh, 5 steps): from 36 s (96 atoms) to 2.8 min (95 atoms) on 16 vCPUs (AMD EPYC), summing to 4.1 min.", "r²SCAN single point, 8 runs: from 15 s (16 atoms, 972 k-points) to 4.2 min (95 atoms, 3×3×3 k-mesh, spin-polarised) on 16 vCPUs, summing to 13 min.", "r²SCAN single point (16 atoms, 162 k-points): 11 s on 4 vCPUs (AMD EPYC).", "Together these used 5.0 vCPU-hours.", "Its runs, timed or not, include those on the perfect crystal, but not any shared ones behind its element's energy."]}}